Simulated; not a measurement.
{"property": "XPS core-level shifts at a defect", "host": "4H-SiC", "formula": "SiC", "space_group": "P6_3mc", "defect": "Al on a site of Si next to an interstitial O", "symbol": "Al_Si–O_i(-1)", "charge": -1, "series": ["Core-level shifts of Al in 4H-SiC", "Core-level shifts of O in 4H-SiC", "Core-level shifts of the host's atoms around a guest on a site of Si next to an interstitial O in 4H-SiC"], "method": "Every value is calculated by DFT, and not measured, in the plane-wave PAW program VASP 6.6.1. The cell has 160 sites, on a lattice from r²SCAN in our DFT code, with one mean-value k-point, a cutoff of 410 eV and the PAW files Al_GW, C, O and Si_GW. The start is the lowest state of this charge in an earlier search of many sites, shapes and spins, in r²SCAN and HSE06. Its relaxation is in the meta-GGA r²SCAN, as a closed shell. That state's bonds, charges and core levels are used to choose at most three atoms, within 5.5 Å of the defect. On that structure, r²SCAN, the screened hybrid HSE06 and the GGA PBEsol give each one's binding energy as the difference of two total energies (ΔSCF), without and with a whole core hole. Its electron leaves the cell, the valence electrons relax, and the atoms and the other core electrons are held. The hole has no spin, and there is no spin–orbit coupling. Such an energy holds a constant of the PAW file, so only its shift is given, from a reference in the same supercell. Our own code aligns each cell with the perfect one by its far atoms' core levels, and takes out the potential of a charged defect's images, as Kumagai and Oba's point charges (Phys. Rev. B 89, 195205) in the crystal's calculated static permittivity. Bader charges are from critic2, with the smooth valence density summed in the whole density's basins, so they can differ from all-electron ones. The warm-ups start from neutral atoms' density, which in a charged cell draws a harmless warning from VASP's mixer (BRMIX).", "definitions": "A positive shift is to a higher binding energy. It's that between two peaks of one sample, with one Fermi level, in the limit of few defects. A defect that moves the Fermi level also moves all the peaks together, which isn't counted. A charged defect's own potential is counted, with no screening by free carriers or by a nearby defect of the other sign. The initial-state part is from the Kohn–Sham core level in the ground state, and the screening part is the rest, which is negative where the electrons screen the hole better than at the reference. The final state is the one that an SCF with a closed shell reached, and there are no satellites, widths or intensities. Few atoms lie beside a dilute defect, so a shift doesn't show that its peak could be seen. A small v is a vacancy.", "lab_check": "This method missed its lab check, whose mark was a mean miss of 25%. On 36 shifts of a host's atom with one or two known bonds changed, r²SCAN's mean miss was 0.63 eV, or 56% of the measured shifts' mean size (59% in HSE06 and 52% in PBEsol). Of the 34 that were measured at 0.3 eV or more, it gave 33 the right sign and 1 almost no shift, but it gave the smaller shift of Si–H in silicon the wrong sign. All are lines of O, C, Si, Ge or As, so no metal's line was checked, and none was measured at a lone defect in a bulk crystal. They are of the same bond at a surface, at an interface or in a film, where its strain, screening and charge differ. Our shift was too large in 13 of the 14 where our defect was charged (mostly O–H), and too small in 15 of the 22 where it was neutral. On 6 shifts between two forms of a guest, mostly in heavily doped or implanted samples, r²SCAN's mean miss was 2.55 eV (89%), with every sign right. Most of that miss is from two shifts in SiO₂ between forms of opposite charge, which it made about 2.5 times too large.", "known_error": "In our tests in r²SCAN, a cell about twice as large moved 35 shifts at 16 charged defects by a mean 0.02 eV (1.5% of their mean size) and at most 0.08, and 12 shifts at 6 neutral ones by a mean 0.04 eV (6%) and at most 0.15, at a deep defect in silicon. A cutoff of 600 eV with harder PAW files for the light elements moved 20 shifts by a mean 0.01 eV (0.7%). Like atoms' core levels in the perfect cells differ by up to 0.04 eV, and mostly by under 0.01, so a shift of under 0.1 eV means little. Searching 61 defects again, with three times the random moves, found a lower state at 7 of their 183 stable charges (4%).", "notes": ["In our tests on a few gas molecules, the frozen core of this PAW file for Al put two Al 2p shifts a mean 0.15 eV (12%) off all-electron ΔSCF's in PySCF.", "In our tests on a few gas molecules, the frozen core of this PAW file for Si made Si 2p shifts about 10% larger than all-electron ΔSCF's in PySCF with bonds to F or Cl, and about 20% with bonds to O."], "lines": [{"line": "Al 2p", "atom": "Al1", "which": "the defect's own Al", "neighbours_in_r²SCAN": "4 C at 1.99 to 2.07 Å and 1 O at 2.20 Å", "Bader_charge_in_r²SCAN_e": 2.32, "against": "the line of Al_Si(-1) in the same crystal", "shift_eV": {"r²SCAN": 0.28, "HSE06": 0.28, "PBEsol": 0.25}, "agreement_between_methods": "The three methods agree on the sign. They span 0.03 eV, or 11% of their mean size.", "parts_in_r²SCAN_eV": {"initial_state": 0.3, "screening": -0.02}, "alignment_and_images_included_in_r²SCAN_eV": 0.04, "reference_sites_in_r²SCAN": [{"neighbours": "4 C at 1.97 to 1.98 Å", "Bader_charge_e": 2.29}]}, {"line": "O 1s", "atom": "O2", "which": "the defect's own O", "neighbours_in_r²SCAN": "1 C at 1.42 Å, 1 Si at 1.60 Å and 1 Al at 2.20 Å", "Bader_charge_in_r²SCAN_e": -1.48, "against": "the line of O_C(+2) in the same crystal", "shift_eV": {"r²SCAN": -2.61, "HSE06": -2.62, "PBEsol": -2.35}, "agreement_between_methods": "The three methods agree on the sign. They span 0.27 eV, or 11% of their mean size.", "parts_in_r²SCAN_eV": {"initial_state": -3.4, "screening": 0.79}, "alignment_and_images_included_in_r²SCAN_eV": -0.98, "reference_sites_in_r²SCAN": [{"neighbours": "4 Si at 2.00 to 2.02 Å", "Bader_charge_e": -1.66}]}, {"line": "Si 2p", "atom": "Si4", "which": "the Si whose bonds the defect changes most, or one of several such, which is on or near a site of its own, 1.6 Å from the nearest part of the defect", "neighbours_in_r²SCAN": "1 O at 1.60 Å and 3 C at 1.83 to 1.84 Å", "Bader_charge_in_r²SCAN_e": 2.85, "against": "the line of Si on the same kind of site in the perfect crystal", "shift_eV": {"r²SCAN": -0.34, "HSE06": -0.36, "PBEsol": -0.36}, "shift_from_the_mean_line_of_all_its_sites_eV": {"r²SCAN": -0.33, "HSE06": -0.34, "PBEsol": -0.34}, "agreement_between_methods": "The three methods agree on the sign. They span 0.02 eV, or 6% of their mean size.", "parts_in_r²SCAN_eV": {"initial_state": -0.51, "screening": 0.17}, "alignment_and_images_included_in_r²SCAN_eV": -0.31, "reference_sites_in_r²SCAN": [{"share": 0.5, "neighbours": "4 C at 1.88 to 1.89 Å", "Bader_charge_e": 2.74, "shift_from_the_mean_eV": -0.02}, {"is_this_atom's": true, "share": 0.5, "neighbours": "4 C at 1.89 to 1.90 Å", "Bader_charge_e": 2.73, "shift_from_the_mean_eV": 0.02}]}], "structure_in_r²SCAN": {"shape": "One Al lies on a 4-fold site of Si, with 4 C at 1.99 to 2.07 Å and 1 O at 2.20 Å. One O lies between the sites, with 1 C at 1.42 Å, 1 Si at 1.60 Å and 1 Al at 2.20 Å. Those two atoms are 2.20 Å apart. Of the host's other atoms, these have drawn apart: C–Si from 1.89 to 2.80 Å. The site of Si that holds Al is of kind 1 of 2, which has 4 C at 1.88 to 1.89 Å in the perfect crystal.", "largest_force_eV_per_Å": 0.03, "triplet_above_the_closed_shell_at_this_structure_and_k_point_eV": 2.98, "nearest_and_most_shifted_atoms": {"columns": "atom, x, y and z (Å from the defect's middle), Bader charge (e), and initial-state shift (eV; Al 2p, C 1s, O 1s and Si 2p) from its own site in the perfect crystal, or for one of the defect's own atoms from its reference", "rows": ["Al1 0.002 0.257 1.071 +2.32 +0.30", "O2 -0.002 -0.256 -1.071 -1.48 -3.40", "C3 0.004 0.785 -2.035 -1.50 +0.46", "Si4 -0.006 -1.855 -1.094 +2.85 -0.51", "C5 -1.612 1.294 0.546 -2.76 -1.14", "C6 1.617 1.307 0.546 -2.76 -1.11", "C7 -0.003 -1.741 0.733 -2.77 -1.56", "C8 0.000 0.332 3.142 -2.75 -1.02", "Si9 -1.602 1.406 -1.306 +2.76 -0.68", "Si10 1.609 1.419 -1.309 +2.76 -0.68", "C11 1.552 -2.386 -1.915 -2.77 -0.34", "C12 -1.564 -2.405 -1.913 -2.77 -0.31", "Si13 0.000 0.407 -3.851 +2.74 -0.40", "Si14 3.061 0.370 1.216 +2.74 -0.47", "Si15 -3.061 0.362 1.215 +2.74 -0.47", "Si16 1.561 -2.397 1.299 +2.77 -0.69", "Si17 -1.565 -2.404 1.295 +2.77 -0.68"]}, "references": {"Al_Si(-1)": "One Al lies on a 4-fold site of Si, with 4 C at 1.97 to 1.98 Å. The site of Si that holds Al is of kind 2 of 2, which has 4 C at 1.89 to 1.90 Å in the perfect crystal.", "O_C(+2)": "One O lies on a 4-fold site of C, with 4 Si at 2.00 to 2.02 Å. The site of C that holds O is of kind 1 of 2, which has 4 Si at 1.88 to 1.90 Å in the perfect crystal."}, "primitive_cell_Å": ["3.0779 0.0000 0.0000", "-1.5390 2.6655 0.0000", "0.0000 0.0000 10.0772"], "supercell_matrix": [[0, 4, 0], [2, -1, -1], [-5, -2, 0]], "nearest_image_Å": 12.3}, "run_times": ["r²SCAN relaxation in VASP, with core levels and a triplet's single point, 3 runs (160 to 161 atoms): 237 to 895 s each on 16 vCPUs (Intel Xeon).", "r²SCAN relaxation of the perfect cell in VASP, with core levels and Bader charges (160 atoms): 369 s on 16 vCPUs (AMD EPYC).", "r²SCAN single point in VASP, and its Bader charges in critic2, 4 runs (160 to 161 atoms): 182 to 369 s each on 16 vCPUs (AMD EPYC).", "r²SCAN single points without a core hole and with each, in VASP, from a semilocal warm-up, 5 runs (160 to 161 atoms): 347 to 752 s each on 16 vCPUs (AMD EPYC, Intel Xeon).", "HSE06 single point without a core hole, in VASP, from a semilocal warm-up, 4 runs (160 to 161 atoms): 495 to 800 s each on 16 vCPUs (AMD EPYC).", "HSE06 single point with a core hole, in VASP, from a semilocal warm-up, 9 runs (160 to 161 atoms): 397 to 757 s each on 16 vCPUs (AMD EPYC).", "PBEsol single points without a core hole and with each, in VASP, from a semilocal warm-up, 5 runs (160 to 161 atoms): 113 to 291 s each on 16 vCPUs (AMD EPYC, Intel Xeon).", "PBEsol single point without a core hole, in VASP, from a semilocal warm-up (160 atoms): 72 s on 16 vCPUs (AMD EPYC)."]}